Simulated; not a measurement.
{"material": "amorphous Si₃N₄", "defect": "Na in place of Si", "method": "These results are calculated by density functional theory, in the hybrid HSE06 unless a key names another functional. The film is modelled by 6 periodic cells, with no surface, which were chosen from 32 for a low energy, a wide gap and few dangling bonds. First learned NEP potentials quenched them from the melt at about 20 K/ps and a chosen density, with springs against gas molecules, and the learned PET-MAD-S 1.6 annealed those. r²SCAN then aged each by keeping whichever of over 100 local disturbances lowered it, and r²SCAN+rVV10 relaxed it to zero stress. Plain r²SCAN then relaxed its atoms once more. Each site is a random Si atom of a cell. The film only relaxes about the defect, and isn't melted or annealed with it, so an impurity that was there during growth may be bonded otherwise. Our plane-wave PAW DFT code relaxed each charge at fixed volume and spin, first in r²SCAN (500 eV) from distorted starts and from the neighbouring charges' structures, and then in HSE06 (450 eV) from the best of those, at Γ. Spin–orbit coupling and zero-point motion are left out. Charged cells have Kumagai and Oba's correction, and vertical levels that of Gake et al., both in our own code, with the film's dielectric constants from perturbation theory in r²SCAN, at Γ in one to three of its cells.", "known_error": "In our tests, mostly on vacancies, H and main-group guests in oxides and nitrides, a site's thermodynamic level in HSE06 moved by 0.05 eV in VASP at the same structures (root mean square), by 0.2 in a cell four times as large, and by 0.2 with 60% more starts, which moved a mean of six sites by 0.1. Most hardly moved, and a few by 1 eV or more. Those starts moved HSE06's vertical levels by 0.4 eV, and formation energies in both HSE06 and r²SCAN by 0.2, apart from two sites in Si₃N₄. Where we compared them, HSE06's gaps of such cells lay from about 1.5 eV under measured ones (SiO₂ and AlN) to about 1 over (Nb₂O₅), so whether a level near an edge is in a real film's gap isn't settled.", "check_against_measurements": "We found no measured level of an identified defect in an amorphous nitride. In HSE06, eleven vertical levels in amorphous oxides were 0.9 eV from measured absorption, photoemission and detrapping energies (root mean square), which misses our bar of 0.6, though an absorption also has the attraction that these leave out. The error in a change was 1.2 eV, against 2.1 for predicting none. HSE06's thermodynamic levels in two silicate glasses failed against redox potentials in melts: under 80% of pairs were in order, and changes were worse than predicting none. A melt compensates each charge and these cells don't, and the errors follow the defect's charge, by about 1 eV for each unit.", "definitions": "A level is the Fermi level at which two relaxed charges are equal in energy, whatever barrier lies between them. A vertical level keeps the atoms of its first charge, and has no attraction between electron and hole. Each method's edges are its own highest filled and lowest empty levels of the same cell with nothing added. They can be tail states, and they and the film's own traps can lie on the miscoordinated atoms that a fast quench leaves. U is the level at which a charge gains an electron less that at which it loses one. It is given only at sites where every carrier is on or beside the defect, and the spin on the Na changes in both steps with no bond between anions made or broken, so its mean needn't be the difference of the mean levels. A carrier counts as spread if under about half of it lies in a sphere of 15 atoms' volume. So small a cell can't hold a shallow, hydrogen-like state. A state with no unpaired electron is spin-restricted. Each method has its own state of each charge, which is the lowest that it found, except that one with a spread carrier has to be 0.7 eV lower to count, and one with a carrier trapped elsewhere 0.5 eV. Charges that weren't tried can be lower, as the film itself can trap further carriers. A bond is any contact within 0.45 Å of the covalent radii's sum that no third atom bridges at over 80°. Formation energies have the Fermi level at the method's own valence edge, and exchange atoms with bcc Na and Si. They leave out what the glass itself gained, where undoing the defect shows a gain. If the Na held all the change, its formal valence would be the charge plus 4.", "charges_tried": ["−1", "−2", "−3"], "sites": 6, "levels": [{"charges": "−1/−2", "above_valence_edge_in_hse06_ev": {"mean": 2.09, "standard_deviation": 0.76, "sites": 6}, "below_conduction_edge_in_hse06_ev": {"mean": 2.12, "standard_deviation": 0.68, "sites": 6}, "above_valence_edge_by_site_in_hse06_ev": [3.48, 2.18, 1.41, 1.67, 1.54, 2.25], "above_valence_edge_where_all_carriers_are_on_or_beside_the_defect_in_hse06_ev": {"mean": 2.4, "standard_deviation": 0.77, "sites": 4}, "above_valence_edge_in_r2scan_ev": {"mean": 1.31, "standard_deviation": 0.76, "sites": 6}, "notes_on_hse06": ["At 4 of the 6 sites the spin changes on the atoms beside the Na, and hardly on the Na itself.", "At 1 of the 6 sites a carrier lies mainly on the film's atoms beyond the defect's first neighbours at charge −2, in a trap that the film has anyway or that the defect made.", "At 1 of the 6 sites a carrier lies mainly on the film's atoms beyond the defect's first neighbours at charge −1 and −2, in a trap that the film has anyway or that the defect made."]}, {"charges": "−2/−3", "above_valence_edge_in_hse06_ev": {"mean": 2.25, "standard_deviation": 0.48, "sites": 6}, "below_conduction_edge_in_hse06_ev": {"mean": 1.96, "standard_deviation": 0.4, "sites": 6}, "above_valence_edge_by_site_in_hse06_ev": [3.19, 2.16, 1.86, 2.14, 2.05, 2.07], "above_valence_edge_where_all_carriers_are_on_or_beside_the_defect_in_hse06_ev": {"mean": 2.39, "standard_deviation": 0.54, "sites": 4}, "above_valence_edge_in_r2scan_ev": {"mean": 1.67, "standard_deviation": 0.44, "sites": 6}, "notes_on_hse06": ["At 4 of the 6 sites the spin changes on the atoms beside the Na, and hardly on the Na itself.", "At 2 of the 6 sites a carrier lies mainly on the film's atoms beyond the defect's first neighbours at charge −2, in a trap that the film has anyway or that the defect made."]}, {"charges": "−1/−3", "above_valence_edge_in_hse06_ev": {"mean": 2.17, "standard_deviation": 0.61, "sites": 6}, "below_conduction_edge_in_hse06_ev": {"mean": 2.04, "standard_deviation": 0.53, "sites": 6}, "above_valence_edge_by_site_in_hse06_ev": [3.34, 2.17, 1.64, 1.9, 1.8, 2.16], "above_valence_edge_where_all_carriers_are_on_or_beside_the_defect_in_hse06_ev": {"mean": 2.24, "standard_deviation": 0.65, "sites": 5}, "above_valence_edge_in_r2scan_ev": {"mean": 1.49, "standard_deviation": 0.6, "sites": 6}, "notes_on_hse06": ["At 1 of the 6 sites a carrier lies mainly on the film's atoms beyond the defect's first neighbours at charge −1, in a trap that the film has anyway or that the defect made."]}], "vertical_levels": [{"from_charge": "−2", "to_charge": "−1", "above_valence_edge_in_hse06_ev": {"mean": 0.68, "sites": 1}, "below_conduction_edge_in_hse06_ev": {"mean": 3.76, "sites": 1}, "above_valence_edge_by_site_in_hse06_ev": [0.68, null, null, null, null, null], "notes_on_hse06": ["At 5 of the 6 sites there is no value, as a carrier lay away from the defect, the orbital nearest the gap wasn't the defect's, the changed state wasn't found on it, or a calculation failed. The mean leaves such sites out."]}, {"from_charge": "−2", "to_charge": "−3", "above_valence_edge_in_hse06_ev": {"mean": 3.83, "standard_deviation": 0.53, "sites": 4}, "below_conduction_edge_in_hse06_ev": {"mean": 0.42, "standard_deviation": 0.46, "sites": 4}, "above_valence_edge_by_site_in_hse06_ev": [4.58, 3.5, null, 3.81, null, 3.41], "notes_on_hse06": ["At 1 of the 6 sites it lies within the conduction band.", "At 2 of the 6 sites there is no value, as a carrier lay away from the defect, the orbital nearest the gap wasn't the defect's, the changed state wasn't found on it, or a calculation failed. The mean leaves such sites out."]}, {"from_charge": "−3", "to_charge": "−2", "above_valence_edge_in_hse06_ev": {"mean": 1.43, "standard_deviation": 0.45, "sites": 4}, "below_conduction_edge_in_hse06_ev": {"mean": 2.81, "standard_deviation": 0.39, "sites": 4}, "above_valence_edge_by_site_in_hse06_ev": [2.11, 1.24, null, 1.16, null, 1.2], "notes_on_hse06": ["At 2 of the 6 sites there is no value, as a carrier lay away from the defect, the orbital nearest the gap wasn't the defect's, the changed state wasn't found on it, or a calculation failed. The mean leaves such sites out."]}], "states_in_hse06": [{"charge": "−1", "sites_by_where_its_carriers_lie": {"on or beside the defect": 5, "some trapped elsewhere in the film": 1}, "sites_where_it_is_the_lowest_of_the_charges_tried_somewhere_in_the_gap": 6, "sites_by_unpaired_electrons": {"0": 5, "2": 1}, "sites_by_element_with_most_spin": {"N": 1}, "sites_with_a_new_bond_between_anions": {"N–N": 5}, "the_guests_spin_and_bonds_are_of": "the 5 of these sites with no carrier elsewhere", "bonds_of_the_added_Na": {"N": {"mean_number": 4.6, "mean_length_angstrom": 2.33}}, "formation_energy_in_r2scan_ev": {"mean": 7.29, "standard_deviation": 0.8, "sites": 6}}, {"charge": "−2", "sites_by_where_its_carriers_lie": {"on or beside the defect": 4, "some trapped elsewhere in the film": 2}, "sites_where_it_is_the_lowest_of_the_charges_tried_somewhere_in_the_gap": 3, "sites_by_unpaired_electrons": {"1": 6}, "sites_by_element_with_most_spin": {"N": 6}, "the_guests_spin_and_bonds_are_of": "the 4 of these sites with no carrier elsewhere", "spin_on_the_added_Na_where_the_state_has_unpaired_electrons": {"mean": 0.01, "standard_deviation": 0.01, "sites": 4}, "bonds_of_the_added_Na": {"N": {"mean_number": 4.5, "mean_length_angstrom": 2.26}}, "formation_energy_in_r2scan_ev": {"mean": 8.6, "standard_deviation": 1.13, "sites": 6}}, {"charge": "−3", "sites_where_it_is_the_lowest_of_the_charges_tried_somewhere_in_the_gap": 6, "sites_by_unpaired_electrons": {"0": 6}, "bonds_of_the_added_Na": {"N": {"mean_number": 4.5, "mean_length_angstrom": 2.27}}, "formation_energy_in_r2scan_ev": {"mean": 10.28, "standard_deviation": 1.44, "sites": 6}}], "film": {"cells": 6, "atoms_in_a_cell": {"N": 64, "Si": 48}, "atoms_of_all_its_cells_by_number_of_bonds_in_r2scan": {"N": {"2": 9, "3": 355, "4": 20}, "Si": {"4": 277, "5": 11}}, "density_in_r2scan_rvv10_g_per_cm3": 3.07, "static_dielectric_constant_in_r2scan": 8.51, "electronic_dielectric_constant_in_r2scan": 4.21, "gap_in_hse06_ev": 4.21, "gap_in_r2scan_ev": 3.29, "cells_found_to_trap_one_hole_stably_with_nothing_added_in_hse06": "6 of 6", "level_of_that_hole_above_valence_edge_in_hse06_ev": {"mean": 0.37, "standard_deviation": 0.08, "sites": 6}, "cells_found_to_trap_one_electron_stably_with_nothing_added_in_hse06": "6 of 6", "level_of_that_electron_above_valence_edge_in_hse06_ev": {"mean": 3.05, "standard_deviation": 0.23, "sites": 6}}, "run_times": ["a batch of r²SCAN relaxations in our DFT code, 68 runs (112 atoms): 10 to 492 s each on 16 vCPUs (AMD EPYC).", "a batch of HSE06 relaxations in our DFT code, 42 runs (112 atoms): 21 to 551 s each on 16 vCPUs (AMD EPYC).", "a batch of HSE06 single points in our DFT code, 4 runs (112 atoms): 98 to 212 s each on 16 vCPUs (AMD EPYC)."]}